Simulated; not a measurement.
{"formula": "ZnCN2", "space_group": "R-3m", "property": "electronic permittivity and Born charges", "method": {"name": "HSE06 perturbation theory, with the ions held, on the structure from r²SCAN", "program": "dft", "known_error": "In our tests of HSE06 on 19 crystals without moments, the electronic permittivity was typically 2% from the measured one, and at worst 35% too low."}, "notes": ["The indices and the reflectance, at normal incidence, hold well below the gap and above the vibrations, and the polarisability is by Clausius and Mossotti's relation. A single permittivity is a mean over directions, and the single index and the reflectance follow from the mean electronic permittivity. The principal indices are listed lowest first, and the birefringence is their spread.", "Tensors have x along a and y in the plane of a and b, and a Born tensor is that of the atom at its site's listed position, with a row for each direction of the field.", "The structure's stability wasn't tested in HSE06.", "The remaining notes are on the crystal's structure and ground state.", "The gap in r²SCAN is typically 20 to 30% too narrow, by our tests."], "structure": {"cell": {"a": 3.238, "c": 14.001}, "sites": [["Zn", "3a", 0, 0, 0], ["C", "3b", 0, 0, 0.5], ["N", "6c", 0, 0, 0.4125]], "relaxed_in": "r²SCAN", "starting_structure": "a calculated one from the Open Quantum Materials Database"}, "values": {"electronic_permittivity": 4.24, "refractive_index": 2.06, "principal_refractive_indices": [1.791, 1.791, 2.512], "birefringence": 0.721, "reflectance_below_the_gap": 0.12, "electronic_polarisability_Å3_per_formula_unit": 5.25, "electronic_permittivity_tensor": [[3.21, 0, 0], [0, 3.21, 0], [0, 0, 6.31]], "born_charges_e": [{"site": "Zn", "mean": 2.79, "tensor": [[2.43, 0, 0], [0, 2.43, 0], [0, 0, 3.5]]}, {"site": "C", "mean": 1.78, "tensor": [[-0.01, 0, 0], [0, -0.01, 0], [0, 0, 5.36]]}, {"site": "N", "mean": -2.28, "tensor": [[-1.21, 0, 0], [0, -1.21, 0], [0, 0, -4.43]]}]}, "ground_state": {"method": "r²SCAN", "program": "dft", "energy_above_hull_meV_per_atom": 52, "magnetic_order": "none"}, "notes_on_the_results": {"notes": ["The remaining notes are on the crystal's structure and ground state.", "The crystal lies 52 meV per atom above another structure of this formula, a measured one (COD 2011885) in space group I-42d."]}, "run_times": {"this_property": ["HSE06 single point (4 atoms, 64 k-points): 4 s on 16 vCPUs (AMD EPYC).", "HSE06 DFPT permittivity and Born charges with their ground state (4 atoms, 64 k-points, 256-point k-mesh for the field's response in a reduced basis, 1,152-point k-mesh for the sum of the electric susceptibility, 4×4×4 k-mesh for the exact exchange in that response): 4.1 min on 16 vCPUs (AMD EPYC).", "Together these used 67 vCPU-minutes."]}}